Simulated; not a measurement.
{"formula": "Sc3IrO6", "space_group": "R-3", "property": "lattice thermal conductivity", "of": {"temperature_K": 600}, "method": {"name": "the phonons' Boltzmann equation with three-phonon, four-phonon and isotope scattering, and wave-like tunnelling between branches, on forces from r²SCAN", "program": "The DFT code, phono3py 4.13 and FourPhonon 1.3, with our own scripts for the force constants", "known_error": "In our test of r²SCAN near 300 K on 44 crystals that are bonded in three dimensions, it lay typically 13% above single crystals' measured values and 50% above polycrystals', and one in ten was off by a factor of 2."}, "notes": ["The crystal is taken as perfectly ordered, and any mixing of its elements on one kind of site, as in a solid solution, would usually lower the conductivity, and greatly if their masses differ widely.", "The conductivity is a mean over directions, for the perfect lattice as it is at 0 K, whether or not that survives to this temperature.", "The force constants were fitted to the forces in 70 randomly displaced supercells, with Born charges found by perturbation theory with r²SCAN.", "The strongest bonds set the cubic forces' share, which says little of a loosely held atom.", "The carriers' medians are weighted by the heat that each mode carries, and that of the free path needn't be the product of the other two. These medians follow whichever modes still carry the heat, so more scattering can raise them.", "Branches are counted from the lowest at each wavevector.", "The phonons' mesh has 375 wavevectors, and a listed mode's share of the heat is that of all its equivalent wavevectors together. The modes nearest Γ also stand for the longer waves that the mesh misses, so their shares, and those of the lowest frequencies, depend on the mesh.", "Tunnelling between branches is in the conductivity, and is left out of the shares of the heat and of the medians.", "An element's sites are numbered in the order in which the structure lists them.", "Wavevectors q are in the reciprocal axes of the conventional cell.", "The values leave out spin–orbit coupling.", "The remaining notes are on the crystal's structure and ground state.", "In our tests on compounds of Rh, Ir, Pd, Pt or Au with oxygen or a halogen, the gap in r²SCAN was typically 30 to 50% narrower than HSE06's, which may itself be too wide.", "With spin–orbit coupling a gap in r²SCAN is usually too narrow, so it needn't be nearer the real one than the gap without."], "structure": {"cell": {"a": 8.851, "c": 10.367}, "sites": [["Sc", "18f", 0.0425, 0.2665, 0.2057], ["Ir", "3a", 0, 0, 0], ["Ir", "3b", 0, 0, 0.5], ["O", "18f", 0.0212, 0.2148, 0.4011], ["O", "18f", 0.0275, 0.1861, 0.8694]], "relaxed_in": "r²SCAN", "starting_structure": "a calculated one from the Alexandria database"}, "values": {"conductivity_W_per_m_K": 5.6, "conductivity_by_axis_W_per_m_K": {"a": 5.7, "b": 5.7, "c": 5.4}, "isotopically_pure_conductivity_W_per_m_K": 5.6, "conductivity_in_100_nm_grains_W_per_m_K": 4.2, "conductivity_by_axis_within_one_100_nm_grain_W_per_m_K": {"a": 4.3, "b": 4.3, "c": 3.9}, "frequency_below_which_heat_is_carried_in_100_nm_grains_cm-1": {"50%": 80, "90%": 268}, "percent_of_heat_by_the_lowest_three_branches_in_100_nm_grains": 68, "lattice_thermal_diffusivity_mm2_per_s": 1.7, "isochoric_heat_capacity_MJ_per_m3_K": 3.27, "heat_carriers": {"median_free_path_nm": 27, "median_speed_km_per_s": 3.1, "median_lifetime_ps": 7.7, "percent_of_heat_capacity_that_carries_half_the_heat": 0.74}, "frequency_below_which_heat_is_carried_cm-1": {"50%": 73, "90%": 228}, "percent_of_heat_by_frequency_cm-1": {"0 to 50": 28, "50 to 100": 45, "100 to 150": 12, "150 to 200": 4, "200 to 250": 3, "250 to 300": 3, "300 to 350": 1, "over 350": 4}, "percent_of_heat_by_branch": {"1": 27, "2": 25, "3": 24, "4": 3, "5": 2, "6": 2, "7 to 60": 17}, "modes_that_carry_the_most_heat": [{"branch": 3, "at": "q = (1/5, 0, 0)", "equivalent_wavevectors": 6, "frequency_cm-1": 59, "speed_km_per_s": 6.5, "lifetime_ps": 12, "percent_of_heat": 6.2}, {"branch": 1, "at": "q = (1/5, 0, 0)", "equivalent_wavevectors": 6, "frequency_cm-1": 28, "speed_km_per_s": 3.2, "lifetime_ps": 41, "percent_of_heat": 4.8}, {"branch": 3, "at": "q = (0, 1/5, 1/5)", "equivalent_wavevectors": 6, "frequency_cm-1": 74, "speed_km_per_s": 6.4, "lifetime_ps": 10, "percent_of_heat": 3.9}, {"branch": 2, "at": "q = (1/5, 0, 0)", "equivalent_wavevectors": 6, "frequency_cm-1": 31, "speed_km_per_s": 3.5, "lifetime_ps": 23, "percent_of_heat": 3.4}, {"branch": 3, "at": "q = (1/5, 0, 1/5)", "equivalent_wavevectors": 6, "frequency_cm-1": 73, "speed_km_per_s": 6.3, "lifetime_ps": 9.0, "percent_of_heat": 3.3}, {"branch": 3, "at": "q = (0, 0, 1/5)", "equivalent_wavevectors": 2, "frequency_cm-1": 42, "speed_km_per_s": 6.4, "lifetime_ps": 23, "percent_of_heat": 2.7}, {"branch": 1, "at": "q = (0, 0, 1/5)", "equivalent_wavevectors": 2, "frequency_cm-1": 22, "speed_km_per_s": 3.3, "lifetime_ps": 81, "percent_of_heat": 2.6}, {"branch": 2, "at": "q = (0, 0, 1/5)", "equivalent_wavevectors": 2, "frequency_cm-1": 22, "speed_km_per_s": 3.3, "lifetime_ps": 81, "percent_of_heat": 2.6}], "heat_capacity_weighted_anharmonic_linewidth_percent_of_frequency": 2.7, "cubic_forces_at_classical_thermal_displacements_percent_of_harmonic": 22, "four_phonon_percent_of_heat_carrying_phonons_scattering": 5, "tunnelling_percent_of_conductivity": 15}, "ground_state": {"method": "r²SCAN", "program": "dft", "energy_above_hull_meV_per_atom": 74, "magnetic_order": "none"}, "notes_on_the_results": {"notes": ["The conductivity would be 5% higher without four-phonon scattering, and unchanged in the relaxation-time approximation.", "Our own correction for the longest sound waves, which phono3py's mesh samples poorly, gives 13% of the conductivity.", "The grains' walls are taken to scatter every phonon. The conductivity in grains includes 0.83 W/(m K) of tunnelling, which was calculated again with the walls' scattering added to the modes' widths. The values by axis within one grain include tunnelling.", "Tunnelling isn't calculated again for the mean values without four-phonon scattering and with one isotope of each element, but is held at 0.83 W/(m K).", "By the fitted force constants, the lowest optical mode at Γ is 121 cm⁻¹, moving the atoms mostly along c, with 77% of its kinetic energy on Ir (43% on Ir2 and 34% on Ir1) and 16% on O; and the lowest mode of the waves that double the cell, at q = (1/2, 0, 1/2), is 79 cm⁻¹, with 54% of its kinetic energy on Ir (54% on Ir2), 27% on Sc and 19% on O (15% on O1). A mode can be low because its atoms are heavy, so these shares needn't show which atom is held most loosely.", "A separate calculation of its harmonic spectrum, by frozen waves, found no imaginary mode at its own wavevectors."]}, "run_times": {"this_property": ["Drawing of randomly displaced supercells: 2 s on 4 vCPUs (Intel Xeon).", "r²SCAN single point, 68 runs: from 8 s (60 atoms, 2×2×2 k-mesh) to 26 s (100 atoms, 2×2×2 k-mesh) on 16 vCPUs (AMD EPYC), summing to 15 min.", "r²SCAN single point, 6 runs (60 atoms, 4 k-points): 17 to 20 s each on 4 vCPUs (AMD EPYC), summing to 1.9 min.", "r²SCAN DFPT permittivity and Born charges with their ground state (20 atoms, 81 k-points, further k-points of its own for the field's response): 18 s on 16 vCPUs (AMD EPYC).", "phono3py and FourPhonon, phonon Boltzmann transport with three-phonon scattering and randomly sampled four-phonon processes, after a fit of force constants to given forces (20 atoms, 375 three-phonon q-points): 4.9 min on 16 vCPUs (AMD EPYC).", "Together these used 5.5 vCPU-hours."]}}